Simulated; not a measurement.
{"formula": "C3H14FInN2O6P2", "space_group": "P-1", "property": "spin–orbit splittings at the band edges", "method": {"name": "r²SCAN with spin–orbit coupling", "program": "dft", "known_error": "In our tests on 11 semiconductors with no atom heavier than tellurium, r²SCAN's split-off energies were typically 5% under the measured ones (in Carrier and Wei, arXiv:cond-mat/0403409), while its gaps are usually too narrow, and its spin splittings have had only one test against measurement (Sakano et al., arXiv:1205.3005)."}, "notes": ["The bands, and so the gap, were made self-consistent with spin–orbit coupling, with no atom moved.", "The crystal has an inversion, which with time reversal keeps every level twofold, so no band's spins are split.", "Coordinates of k are in the reciprocal axes of the conventional cell.", "The remaining notes are on the crystal's structure and ground state.", "The gap in r²SCAN+rVV10 is typically 20 to 30% too narrow, by our tests."], "values": {"r²SCAN_gap_without_the_coupling_eV": 5.71, "r²SCAN_gap_with_the_coupling_eV": 5.71, "valence_top_at": "zone-boundary point k = (0, 0, 0.5)", "conduction_bottom_at": "Γ", "valence_spin_splitting_meV": 0, "valence_spin_splitting_coefficient_α_eV_Å": 0, "conduction_spin_splitting_meV": 0, "conduction_spin_splitting_coefficient_α_eV_Å": 0}, "structure": {"cell": {"a": 5.422, "b": 10.146, "c": 10.235, "alpha": 113.26, "beta": 95.38, "gamma": 93.35}, "sites": [["N", "2i", 0.107, 0.1236, 0.4288], ["N", "2i", 0.3351, 0.0207, 0.1409], ["H", "2i", -0.0114, 0.1913, 0.2679], ["H", "2i", 0.055, 0.8429, 0.5217], ["H", "2i", 0.057, 0.3986, 0.5113], ["H", "2i", 0.082, 0.0143, 0.3651], ["H", "2i", 0.2378, 0.0253, 0.0514], ["H", "2i", 0.2197, 0.4351, 0.3846], ["H", "2i", 0.2264, 0.5933, 0.7423], ["H", "2i", 0.2505, 0.143, 0.5099], ["H", "2i", 0.2438, 0.9435, 0.1665], ["H", "2i", 0.2929, 0.607, 0.2056], ["H", "2i", 0.3829, 0.3859, 0.5143], ["H", "2i", 0.4244, 0.2423, 0.2167], ["H", "2i", 0.5076, 0.9859, 0.1162], ["H", "2i", 0.4641, 0.8357, 0.664], ["In", "2i", 0.2256, 0.2617, 0.8981], ["C", "2i", 0.1571, 0.2106, 0.343], ["C", "2i", 0.2072, 0.3679, 0.4452], ["C", "2i", 0.3782, 0.1648, 0.2621], ["P", "2i", 0.2106, 0.6107, 0.8845], ["P", "2i", 0.3235, 0.7533, 0.2998], ["O", "2i", 0.0382, 0.3281, 0.0835], ["O", "2i", 0.1197, 0.8261, 0.2434], ["O", "2i", 0.2256, 0.4636, 0.8874], ["O", "2i", 0.2945, 0.7682, 0.4498], ["O", "2i", 0.4163, 0.1838, 0.7094], ["O", "2i", 0.4301, 0.7198, 0.9757], ["F", "2i", 0.1938, 0.0484, 0.8899]], "relaxed_in": "r²SCAN+rVV10", "starting_structure": "a measured one from the Crystallography Open Database"}, "ground_state": {"method": "r²SCAN+rVV10", "program": "dft", "energy_above_hull_meV_per_atom": 59, "magnetic_order": "none"}, "notes_on_the_results": {"notes": ["Without the coupling, neither edge is a threefold level that lies clear of the other bands, so no split-off energy is given."]}, "run_times": {"this_property": ["r²SCAN single point, 2 runs (58 atoms): 9 s (24 k-points) and 26 s (96 k-points) on 16 vCPUs (AMD EPYC).", "r²SCAN single point with band energies, 2 runs (58 atoms, 24 k-points): 11 s (bands at 25 k-points) and 23 s (bands at 80 k-points) on 16 vCPUs (AMD EPYC).", "r²SCAN+SOC single point with band energies (58 atoms, 24 k-points, with a search for the band edges over many further k-points): 28 s on 16 vCPUs (AMD EPYC).", "Together these used 26 vCPU-minutes."]}}